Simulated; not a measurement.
{"material": "amorphous Ge₃₅Se₆₅", "family": "selector and phase-change alloys", "design": {"base": "Ge", "second": "Se", "second_percent": 65, "third": null, "third_percent": 0, "fourth": null, "fourth_percent": 0}, "nominal_atomic_percent": {"Ge": 35.0, "Se": 65.0}, "method": "One cell of this glass, which learned potentials quenched from the melt and DFT then relaxed. One cell's values scatter about the glass's. The melts were cooled under a load, which was chosen to bring six trial glasses near their measured densities. So fast a quench leaves more disorder than a real glass has, and the composition may really crystallise or unmix. VASP then calculated the cells in r²SCAN+rVV10 at one k-point, without spin. A learned potential proposes how the ions follow a strain or a field, and directions in which it slides are pinned. That can leave one cell's modulus a fifth too high. The moduli are Voigt's averages, an upper bound. Neighbours are counted within 0.4 Å of the sum of their covalent radii but not across four-membered rings, and their means are over the atoms. The mean bond length averages each kind of bond's median. The formation energy is from the elements' crystals and molecules, with no correction. The electrons' responses are plain r²SCAN's. The spectrum is of independent electrons on a finer mesh, with the empty bands raised by HSE06's shift. Tauc's line is fitted where α is 100,000 to 400,000 per cm. The index is at 1550 nm, from that spectrum alone. The index leaves out the defects' absorption, below the Tauc gap or under 0.25 eV in r²SCAN. A nearly gapless cell's index can be a fifth from the others'.", "check_against_measurements": {"summary": "Against measurements on chalcogenide films and glasses, this method's mean error, and its root-mean-square error in a change, were: density 3% low and 4% (32 cases, and 1 with no value); Young's modulus 14% low and 20% (32 cases); index 7% high and 11% (18 cases); dielectric constant κ 4% high and 24% (8 cases, and 2 with no value); Tauc gap 22% low and 29% (27 cases). Over amorphous materials of all sorts, they were 1% high and 2% for 50 bond lengths, and 1% high and 13% for 53 coordination numbers. Between like materials the Tauc gap did no better than predicting no change. There were too few cases to judge dielectric constant κ. No formation energy or thermal conductivity was compared.", "properties": {"density": {"bar": "met", "least_change_taken_as_resolved": "10%"}, "Young's modulus": {"bar": "missed, with an error in a change of 20%, against a bar of 13% and 44% for predicting no change", "least_change_taken_as_resolved": "22%"}, "refractive index": {"bar": "missed, with an error in a change of 11%, against a bar of 3.5% and 22% for predicting no change", "least_change_taken_as_resolved": "13%"}, "mean bond length": {"bar": "missed, with an error in a change of 2.7% among films, against a bar of 2% and 22% for predicting no change", "least_change_taken_as_resolved": "4%"}, "mean coordination number": {"bar": "missed, with an error in a change of 13% (15% among films), against a bar of 10% and 69% for predicting no change", "least_change_taken_as_resolved": "17%"}}, "failed": {"Tauc gap, between like materials": "an error in a change of 29%, against a bar of 9% and 24% for predicting no change"}}, "atoms_in_the_cell": {"Ge": 35, "Se": 65}, "density_g_per_cm3": 4.301, "youngs_modulus_gpa": 20.928, "mean_coordination": 2.68, "mean_bond_length_angstrom": 2.386, "formation_energy_ev_per_atom": -0.204, "static_dielectric_constant": 9.417, "refractive_index": 2.561, "tauc_gap_ev": 1.38, "bulk_modulus_gpa": 14.819, "shear_modulus_gpa": 8.275, "electronic_dielectric_constant": 6.401, "hse06_gap_between_levels_at_gamma_ev": 1.871, "failures": [], "structure_from_the_learned_potential": {"cubic_cell_side_angstrom": 14.322, "positions_angstrom": {"Ge": [[11.708, 0.147, 6.804], [0.454, 5.401, 3.897], [7.989, 13.162, 2.172], [2.553, 8.243, 3.314], [8.169, 10.738, 4.764], [8.599, 13.994, 13.019], [0.121, 1.635, 13.744], [13.89, 1.072, 7.655], [2.339, 8.395, 7.211], [3.172, 14.296, 7.283], [13.129, 10.885, 6.774], [8.385, 7.096, 11.102], [10.438, 5.011, 5.246], [5.266, 7.135, 8.905], [13.455, 10.319, 0.485], [8.121, 4.913, 14.016], [4.211, 5.013, 2.908], [10.41, 8.742, 4.623], [13.169, 0.853, 11.085], [11.911, 11.967, 2.872], [6.479, 0.021, 8.481], [5.169, 3.333, 13.26], [11.224, 7.521, 12.116], [3.481, 10.231, 14.224], [2.557, 3.568, 0.722], [6.834, 11.613, 13.371], [7.648, 5.051, 3.398], [12.945, 2.74, 4.854], [2.099, 5.776, 9.606], [14.28, 8.116, 13.945], [1.007, 12.799, 0.633], [5.655, 13.559, 4.879], [4.526, 3.222, 8.869], [13.801, 8.424, 9.545], [9.873, 0.021, 9.742]], "Se": [[2.033, 8.896, 12.931], [9.336, 12.733, 4.126], [4.139, 6.811, 4.396], [13.344, 2.553, 9.448], [0.498, 0.622, 1.53], [11.199, 10.358, 1.135], [3.784, 2.229, 6.857], [5.847, 3.539, 3.619], [2.61, 3.542, 10.241], [11.984, 6.152, 13.923], [3.772, 7.074, 10.704], [9.176, 8.471, 12.859], [1.65, 9.481, 5.196], [4.109, 5.404, 0.512], [3.274, 13.606, 5.006], [8.764, 9.27, 3.004], [13.111, 3.9, 2.819], [12.112, 4.115, 6.589], [8.042, 12.834, 9.432], [1.836, 6.082, 7.261], [11.991, 13.274, 10.233], [2.263, 3.631, 3.138], [4.668, 8.788, 7.298], [10.405, 4.389, 13.662], [7.612, 6.45, 1.468], [7.552, 6.699, 5.155], [1.077, 0.491, 11.892], [13.885, 12.108, 13.254], [12.435, 10.04, 4.456], [7.222, 2.798, 0.157], [8.809, 5.625, 6.809], [12.185, 1.65, 13.082], [1.466, 9.646, 9.066], [9.053, 11.707, 12.498], [14.281, 6.257, 10.508], [6.156, 0.21, 2.775], [9.201, 9.532, 6.546], [4.176, 9.42, 2.041], [3.288, 12.614, 0.044], [12.769, 9.289, 11.617], [4.563, 12.971, 8.652], [0.878, 7.111, 2.066], [10.989, 12.247, 7.019], [10.464, 6.304, 10.237], [6.213, 1.934, 9.946], [5.891, 11.19, 5.104], [3.77, 1.67, 0.179], [0.44, 11.253, 2.348], [9.288, 1.421, 11.58], [7.219, 8.366, 9.496], [7.056, 0.582, 6.24], [12.262, 8.707, 7.799], [5.341, 9.928, 12.666], [1.107, 13.717, 8.327], [11.463, 6.731, 3.994], [9.396, 3.509, 3.726], [0.683, 2.206, 5.88], [6.958, 11.18, 1.359], [6.227, 13.878, 13.019], [10.034, 1.472, 7.903], [11.634, 0.815, 4.504], [0.624, 3.963, 13.823], [5.647, 5.057, 7.822], [6.93, 5.505, 12.003], [9.544, 0.048, 0.864]]}}, "structure_relaxed_by_dft": {"cubic_cell_side_angstrom": 14.363, "positions_angstrom": {"Ge": [[11.787, 0.185, 6.809], [0.519, 5.426, 3.956], [8.025, 13.146, 2.137], [2.518, 8.226, 3.307], [8.173, 10.763, 4.802], [8.621, 14.025, 13.045], [0.124, 1.637, 13.798], [13.959, 1.107, 7.666], [2.33, 8.417, 7.211], [3.217, 0.038, 7.27], [13.201, 10.871, 6.775], [8.374, 7.079, 11.167], [10.463, 4.999, 5.309], [5.261, 7.188, 8.941], [13.381, 10.364, 0.477], [8.17, 4.905, 14.086], [4.253, 5.027, 2.957], [10.399, 8.756, 4.682], [13.194, 0.842, 11.123], [11.832, 12.0, 2.872], [6.555, 0.079, 8.451], [5.214, 3.353, 13.404], [11.258, 7.483, 12.141], [3.404, 10.276, 14.262], [2.562, 3.586, 0.759], [6.787, 11.653, 13.412], [7.691, 5.063, 3.424], [13.027, 2.775, 4.847], [2.124, 5.765, 9.607], [14.167, 8.23, 13.812], [0.958, 12.832, 0.634], [5.698, 13.625, 4.851], [4.607, 3.267, 8.842], [13.899, 8.388, 9.576], [9.917, 0.025, 9.745]], "Se": [[1.966, 8.965, 12.926], [9.402, 12.73, 4.095], [4.15, 6.854, 4.41], [13.396, 2.553, 9.499], [0.508, 0.628, 1.552], [11.145, 10.308, 1.195], [3.863, 2.276, 6.83], [5.882, 3.565, 3.719], [2.676, 3.53, 10.22], [12.112, 6.185, 13.947], [3.769, 7.074, 10.733], [9.222, 8.43, 12.924], [1.607, 9.478, 5.201], [4.135, 5.426, 0.567], [3.313, 13.705, 4.991], [8.705, 9.229, 3.08], [13.21, 3.96, 2.831], [12.156, 4.084, 6.624], [8.081, 12.89, 9.403], [1.787, 6.105, 7.274], [12.013, 13.292, 10.262], [2.327, 3.607, 3.176], [4.656, 8.842, 7.332], [10.446, 4.424, 13.701], [7.618, 6.452, 1.48], [7.672, 6.717, 5.184], [1.073, 0.491, 11.935], [13.769, 12.219, 13.349], [12.426, 10.048, 4.45], [7.274, 2.784, 0.221], [8.76, 5.465, 6.847], [12.226, 1.676, 13.121], [1.495, 9.653, 9.104], [9.016, 11.728, 12.52], [0.01, 6.242, 10.579], [6.228, 0.209, 2.744], [9.215, 9.593, 6.606], [4.127, 9.401, 2.013], [3.228, 12.656, 0.006], [12.829, 9.285, 11.651], [4.616, 13.102, 8.668], [0.83, 7.087, 2.095], [11.079, 12.318, 6.975], [10.453, 6.304, 10.258], [6.374, 2.034, 9.872], [5.9, 11.264, 5.117], [3.781, 1.682, 0.235], [0.436, 11.216, 2.299], [9.343, 1.41, 11.605], [7.203, 8.394, 9.586], [7.115, 0.603, 6.19], [12.352, 8.678, 7.853], [5.26, 9.996, 12.695], [1.155, 13.787, 8.305], [11.538, 6.771, 4.153], [9.464, 3.536, 3.706], [0.721, 2.26, 5.908], [6.948, 11.167, 1.347], [6.243, 13.953, 13.103], [10.107, 1.51, 7.933], [11.739, 0.831, 4.499], [0.612, 3.976, 13.911], [5.548, 5.161, 7.734], [6.919, 5.477, 12.079], [9.605, 14.355, 0.841]]}}, "run_times": ["melt and quench on a learned NEP in LAMMPS, and an anneal on PET-MAD-S 1.6, 6 runs (100 atoms): 713 to 1,383 s each on 4 vCPUs (AMD EPYC, Intel Xeon).", "r²SCAN+rVV10 relaxation in VASP, 6 runs (100 atoms): 389 to 2,825 s each on 16 vCPUs (AMD EPYC, Intel Xeon).", "r²SCAN response to a field in VASP, 4 runs (100 atoms): 1,396 to 2,297 s each on 16 vCPUs (AMD EPYC).", "r²SCAN+rVV10 force constants in VASP, 4 runs (100 atoms): 418 to 488 s each on 16 vCPUs (AMD EPYC, Intel Xeon).", "r²SCAN+rVV10 elastic constants in VASP, 6 runs (100 atoms): 781 to 1,011 s each on 16 vCPUs (AMD EPYC, Intel Xeon).", "HSE06 levels in VASP, 4 runs (100 atoms): 139 to 210 s each on 16 vCPUs (AMD EPYC, Intel Xeon).", "r²SCAN optical spectrum in VASP, 4 runs (100 atoms): 366 to 671 s each on 16 vCPUs (AMD EPYC, Intel Xeon)."]}